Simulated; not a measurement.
{"formula": "NiAu2Sb6", "space_group": "P-31m", "property": "orbital make-up of the electronic states", "method": {"name": "r²SCAN+rVV10, with Löwdin's projections of the states", "program": "our DFT code", "known_error": "In our tests on 61 crystals, our DFT code and VASP agreed within 0.05 eV on a centre and 1 point on a share nine times in ten, but another choice of orbitals often changes a share by 10 to 60% of itself, and typically moves a centre by 0.1 eV, or by 0.3 for an early metal's d and 0.7 for a metal's p."}, "notes": ["Our DFT code projects the states on free atoms' orbitals, made orthogonal by Löwdin's method, and our own script averages over energy, so counts and shares are approximate.", "A shell's centre is the mean energy of the middle 80% of its filled states, over all its element's atoms, and its marks are the means around their 10% and 90% points. Its count includes its share of the bonds, so a formally empty shell has one too.", "Energies are from the Fermi level, and states are counted down to −12 eV, or −17 for Sb 5s and Sb 5p. A shell may have gaps between its marks, so its centre is a mean and needn't be a level. Weight in a distant band can pull a mark far out, and the centre too.", "Densities of states are of both spins, and are converged to about 5%, except beside narrow peaks and in dips. Those at the Fermi level are averaged over about 0.1 eV, so beside a steep edge they take in its tail.", "The rest of the states lies in shells that aren't named, such as most elements' outer s, or in no orbital, as between the atoms. Most metals' empty p shells aren't projected on, so their neighbours' counts and shares take in part of that weight.", "These states are calculated without spin–orbit coupling, which would split Au 5d and Sb 5p."], "values": {"filled_shells": {"Ni 3d": {"electrons_per_atom": 8.9, "centre_eV": -2.25, "lower_mark_eV": -3.5, "upper_mark_eV": -1.1}, "Au 5d": {"electrons_per_atom": 9.5, "centre_eV": -5.51, "lower_mark_eV": -6.7, "upper_mark_eV": -4.0}, "Sb 5s": {"electrons_per_atom": 1.8, "centre_eV": -9.43, "lower_mark_eV": -11.9, "upper_mark_eV": -3.5}, "Sb 5p": {"electrons_per_atom": 3.3, "centre_eV": -3.48, "lower_mark_eV": -7.5, "upper_mark_eV": -0.8}}, "states_at_the_fermi_level_per_eV_per_atom": 0.37, "mean_states_per_eV_per_atom_in_ranges_from_the_fermi_level": {"−1.5 to 0 eV": 0.49, "−0.3 to 0 eV": 0.4, "0 to 0.3 eV": 0.39, "0 to 1.5 eV": 0.45}, "shares_at_the_fermi_level_percent": {"Sb 5p": 62, "Ni 3d": 13, "Sb 5s": 10, "Au 5d": 7, "the rest": 7}, "states_at_the_fermi_level_per_eV_per_atom_of_its_element": {"Ni 3d": 0.45, "Au 5d": 0.13, "Sb 5s": 0.057, "Sb 5p": 0.35}}, "structure": {"cell": {"a": 6.828, "c": 5.441}, "sites": [["Ni", "1a", 0, 0, 0], ["Au", "2d", "1/3", "2/3", 0.5], ["Sb", "6k", 0.3468, 0, 0.1983]], "relaxed_in": "r²SCAN+rVV10", "starting_structure": "a calculated one from the Alexandria database"}, "ground_state": {"method": "r²SCAN+rVV10", "program": "our DFT code", "energy_above_hull_meV_per_atom": 80, "magnetic_order": "none"}, "notes_on_the_results": {"notes": ["Within 1.5 eV of the Fermi level the density of states, per eV and atom and averaged over about 0.1 eV, is highest (0.69) at the lower end of that range. Within 1.5 eV of the Fermi level it is lowest (0.34) at −0.40 eV."]}, "run_times": {"this_property": ["Our DFT code, r²SCAN+rVV10 single point with density of states (9 atoms, 252 k-points, 1,452-point k-mesh for the density of states): 21 s on 16 vCPUs (AMD EPYC)."]}}